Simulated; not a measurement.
{"formula": "FeSnRuO6", "space_group": "P4_2nm", "property": "Mössbauer parameters", "of": {"nucleus": "119Sn"}, "method": {"name": "r²SCAN", "program": "dft", "known_error": "In our tests its isomer shifts missed 27 measured ones by 0.12 mm/s on average, and its splittings were typically a quarter off, and too large for tin(II)."}, "notes": ["The parameters are for atoms at rest. Velocities are for the γ ray of 23.87 keV. They are calculated without the U, on the structure and in the magnetic order that r²SCAN+U gave. The splitting has the sign of eQVzz, for the excited level's tabulated quadrupole moment Q of −132 mb (Stone, IAEA, INDC(NDS)-0833, 2021).", "The hyperfine field rests on the calculated magnetic order, leaves out its orbital and dipolar parts, and isn't given as a value. At Sb in Pd₂MnSb it was 15% too large (Phys. Rev. C 13, OSTI 7362589).", "The isomer shift is against CaSnO₃ or SnO₂, from the density at the nucleus by a straight line that is fitted to the measured shifts of 27 sites. How well it ranks similar crystals hasn't been tested.", "Spin–orbit coupling is left out, which can move the gradients at and beside Sn. In our tests it moved some heavy elements' by next to nothing, and Bi's in Bi₂Se₃ by over half.", "The gradients are those of the magnetic state, whose order, uneven filling of the orbitals or slight distortion can give a site a gradient or an asymmetry that the structure's symmetry forbids.", "The remaining notes are on the crystal's structure and ground state.", "The magnetic orders were compared without spin–orbit coupling, which is strong on Ru, and can change which is lowest.", "r²SCAN+U can choose the wrong magnetic order, or give one to a crystal that really has none."], "caution": "The crystal's structure or ground state is in some doubt; see the notes after the results.", "structure": {"cell": {"a": 4.638, "c": 9.278}, "sites": [["Fe", "2a", 0, 0, 0], ["Sn", "2a", 0, 0, 0.3307], ["Ru", "2a", 0, 0, 0.665], ["O", "4c", 0.1881, 0.1881, 0.8281], ["O", "4c", 0.1941, 0.1941, 0.506], ["O", "4c", 0.2028, 0.2028, 0.1628]], "relaxed_in": "r²SCAN+U (U = 2.5 eV on Fe)", "starting_structure": "a calculated one from the Alexandria database"}, "values": {"sites": {"Sn": {"isomer_shift_mm_per_s": 0.15, "quadrupole_splitting_mm_per_s": -0.38, "Vzz_1e21_V_per_m2": 4.41, "asymmetry": 0.53, "Vzz_axis": "at right angles to c", "contact_hyperfine_field_T": null}}}, "ground_state": {"method": "r²SCAN+U", "program": "dft", "energy_above_hull_meV_per_atom": 35, "magnetic_order": "ferrimagnetic"}, "notes_on_the_results": {"notes": ["At Sn the calculation gives a contact hyperfine field of −9.8 T, counted as positive along the crystal's net spin moment.", "By Löwdin's projections, Sn's valence shell holds 0.82 s and 1.45 p electrons, of which the p orbital along the axis of Vzz holds 0.47 electrons, and the two across it 0.49 each on average. These counts move charge from anions to cations, so they compare only between sites with like neighbours, and to about 0.03 electron. In our tests an imbalance of under 0.2 electron followed the gradient poorly. In a few test crystals an s electron was worth about +3.6 mm/s of shift, and a p electron −0.4.", "The remaining notes are on the crystal's structure and ground state.", "The electrons with a U may settle in several states, and this is the lowest that a search found in this cell.", "The crystal comes out as a metal with its U, which suits insulators: a U favours moments, and an order of charges or orbitals that would open a gap can be missed."]}, "run_times": {"this_property": ["r²SCAN single point (18 atoms, 75 k-points, spin-polarised): 45 s on 4 vCPUs (AMD EPYC).", "r²SCAN single point, 2 runs (18 atoms, 432 k-points, spin-polarised): 49 to 51 s each on 16 vCPUs (AMD EPYC).", "r²SCAN single point with electric field gradients, 2 runs (18 atoms, spin-polarised): 41 s (432 k-points) and 92 s (968 k-points) on 16 vCPUs (AMD EPYC).", "Together these used 65 vCPU-minutes."]}}